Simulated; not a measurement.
{"formula": "ErWB4", "space_group": "Pbam", "property": "electric field gradients and quadrupole couplings", "method": {"name": "r²SCAN", "program": "our DFT code", "known_error": "In our tests on 74 crystals, 83 quadrupole couplings of various elements lay typically 10% from the measured ones, and within 25% four times in five, though small ones can be far off."}, "notes": ["The gradients are for atoms at rest. Vzz is the tensor's principal value of largest size. A coupling is the size of eQVzz/h, for the isotope's tabulated quadrupole moment Q (Stone, IAEA, INDC(NDS)-0833, 2021). A site's number counts its element's sites in the structure's order.", "Spin–orbit coupling is left out, which can move the gradients at and beside W. In our tests it moved some heavy elements' by next to nothing, and Bi's in Bi₂Se₃ by over half.", "We haven't compared a gradient at W with measurement, so the known error doesn't cover it.", "Any hyperfine field from the 4f moments of Er is left out.", "The remaining notes are on the crystal's structure and ground state.", "Er is calculated as trivalent, with its 4f electrons held in the core, so their moment and levels are left out. Its PAW file is pslibrary's, regenerated with an added f projector that was set by agreement with VASP.", "In an intermetallic compound, boride, carbide or silicide of a transition metal, the gap in r²SCAN can be too wide as well as too narrow.", "The ground state's values with spin–orbit coupling are our DFT code's without it, plus the changes that VASP finds in r²SCAN, since our DFT code can't add it with our PAW files that hold 4f electrons in the core."], "values": {"sites": {"Er": {"Vzz_1e21_V_per_m2": null}, "W": {"Vzz_1e21_V_per_m2": -9.86, "asymmetry": 0.02}, "B1": {"Vzz_1e21_V_per_m2": -0.73, "asymmetry": 0.24, "Vzz_axis": "at 44° to its shortest bond (to B)", "isotope": "11B", "quadrupole_coupling_size_MHz": 0.712, "highest_NQR_line_MHz": 0.36}, "B2": {"Vzz_1e21_V_per_m2": -0.27, "asymmetry": 0.49, "Vzz_axis": "towards a neighbouring B", "isotope": "11B", "quadrupole_coupling_size_MHz": 0.263, "highest_NQR_line_MHz": 0.137}, "B3": {"Vzz_1e21_V_per_m2": -0.76, "asymmetry": 0.11, "Vzz_axis": "towards a neighbouring B", "isotope": "11B", "quadrupole_coupling_size_MHz": 0.748, "highest_NQR_line_MHz": 0.375}, "B4": {"Vzz_1e21_V_per_m2": 0.82, "asymmetry": 0.53, "Vzz_axis": "at 90° to its shortest bond (to B)", "isotope": "11B", "quadrupole_coupling_size_MHz": 0.805, "highest_NQR_line_MHz": 0.421}}}, "structure": {"cell": {"a": 5.998, "b": 11.586, "c": 3.599}, "sites": [["Er", "4g", 0.1277, 0.1492, 0], ["W", "4g", 0.1306, 0.4158, 0], ["B", "4h", 0.0233, 0.6938, 0.5], ["B", "4h", 0.1142, 0.5477, 0.5], ["B", "4h", 0.1331, 0.9682, 0.5], ["B", "4h", 0.2124, 0.8135, 0.5]], "relaxed_in": "r²SCAN", "starting_structure": "a calculated one from the Materials Project"}, "ground_state": {"method": "r²SCAN", "program": "our DFT code", "energy_above_hull_meV_per_atom": 0, "magnetic_order_without_4f_moments": "none"}, "notes_on_the_results": {"notes": ["In 10²¹ V/m², Vzz comes out as −8.95 (asymmetry 0.52) at Er. That isn't given as a value, since the 4f electrons are frozen as a round shell, which leaves out their own gradient.", "By Löwdin's projections, B1's p orbital along the axis of Vzz holds 0.89 electrons, and the two across it 0.85 each on average; B3's p orbital along the axis of Vzz holds 0.89 electrons, and the two across it 0.85 each on average; B4's p orbital along the axis of Vzz holds 0.77 electrons, and the two across it 0.91 each on average. These counts move charge from anions to cations, so they compare only between sites with like neighbours, and to about 0.03 electron. In our tests an imbalance of under 0.2 electron followed the gradient poorly."]}, "run_times": {"this_property": ["Our DFT code, r²SCAN single point with electric field gradients (24 atoms, 160 k-points): 16 s on 4 vCPUs (AMD EPYC).", "Our DFT code, r²SCAN single point (24 atoms, 160 k-points): 43 s on 4 vCPUs (AMD EPYC).", "Together these used 3.9 vCPU-minutes."]}}